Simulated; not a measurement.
{"material": "Cd₀.₅₆₂₅Mg₀.₄₃₇₅S/Al₀.₁₈₇₅Ga₀.₈₁₂₅As₀.₇₅P₀.₂₅ on Ge(110)", "family": "junctions between semiconductors of different families", "design": {"substrate": "Ge", "face": "110", "first": "Cd0.5625Mg0.4375S", "second": "Al0.1875Ga0.8125As0.75P0.25"}, "junction": "Cd₀.₅₆₂₅Mg₀.₄₃₇₅S/Al₀.₁₈₇₅Ga₀.₈₁₂₅As₀.₇₅P₀.₂₅ on Ge(110)", "substrate": "Ge", "face": "110", "method": "VASP. Each layer is strained to the substrate's lattice and relaxed in r²SCAN+rVV10. Its band edges are HSE06's, plus the shift that spin–orbit coupling gives the valence edge in r²SCAN. A superlattice of the two, relaxed in r²SCAN, lines them up. An alloy's conduction edge is the centre of its lowest unfolded valley. Its valence edge comes from the centre of its cell's three top levels, split again by the standard three-band formula, with its parents' calculated splitting under this strain and the cell's own strength of spin–orbit coupling.", "check_against_measurements": {"summary": "Against 14 measured junctions between families, the barrier for holes missed by 0.38 eV on average and by up to 0.75. Ten have germanium or its tin alloy as one side, six of them from one laboratory, and all ten steps came out too large in size. Only two join a III–V to a II–VI, and both came out about 0.2 eV too small. The other two, with silicon and copper chloride, came out 0.6 eV too small, and silicon-rich layers were left out of these rules after that was seen. Ten were measured on (001), where the offset depends on the interface's make-up, and all were calculated on (110). Barriers for electrons missed by 0.34 on average, their changes were no better than predicting none, and the gaps weren't scored.", "properties": {"barrier for holes": {"bar": "missed, with values 0.38 eV off on average against a bar of 0.34, though its error in a change is 0.17 where predicting no change has 0.49", "least_change_taken_as_resolved": "0.65 eV"}}, "failed": {"barrier for electrons": "an error in a change of 0.34 eV, against a bar of 0.17 and 0.33 for predicting no change"}}, "limits": "The atoms are at rest and the interfaces abrupt. Each layer is taken as coherent and uniform, whether or not it could be grown so. This method's gaps are mostly too small, by up to about 0.3 eV in cubic III–V compounds, 0.5 in cubic II–VI ones and 0.9 in ZnO, so it can close a narrow gap that is really open. Real interfaces between families mix and dope each other, which is left out. Against the centre of the top levels in cells of 256 atoms, in r²SCAN without spin–orbit coupling, an alloy's valence edge was mostly within 0.04 eV, but up to 0.12 too low in alloys of very unlike anions, whose highest, partly localised level lay up to 0.18 above it. The small cell also mixes the valleys, so the conduction edge can lie 0.3 eV above the cell's lowest level, and is then uncertain by about 0.1.", "definition": "A barrier is the step in energy that a carrier meets in passing from the first layer into the second, as the mean of the superlattice's two interfaces. For electrons it is the second layer's conduction edge less the first's, and for holes the first layer's valence edge less the second's.", "barriers_eV": {"HSE06": {"electrons": 0.427, "holes": -1.633}, "HSE06 with spin–orbit coupling": {"electrons": 0.427, "holes": -1.689}}, "alignment_as_calculated": "of type II, with electrons in the first layer and holes in the second, whose edges lie 1.27 eV apart, though its smaller barrier is near enough to zero for the method's error to change the type", "first_layer": {"material": "Cd0.5625Mg0.4375S", "cell": "one special quasirandom structure of 32 atoms", "unstrained_a_by_Vegards_law_A": 5.768, "mean_strain_in_plane_percent": -2.05, "strain_along_growth_axis_percent": 2.12, "mean_tensile_stress_in_plane_GPa": -1.8, "mean_bond_lengths_A": {"Cd–S": 2.524, "Mg–S": 2.432}, "band_gap_eV": {"HSE06": 2.966, "HSE06 with spin–orbit coupling": 2.959}, "HSE06_valleys_above_conduction_edge_eV": {"Γ": [0.0], "X": [1.52, 1.53, 1.37], "Δ": [1.67, 1.67, 1.53], "L": [1.88, 1.88, 1.63, 1.64]}, "splitting_of_top_two_valence_bands_from_its_parents_under_this_strain_eV": 0.066, "small_cells_own_highest_level_above_the_valence_edge_eV": 0.007, "structure_before_relaxing": {"cell_A": [[7.99, 0.0, 0.0], [0.0, 11.3, 0.0], [0.0, 0.0, 8.259]], "symbols": ["Cd", "S", "Cd", "S", "Cd", "S", "Mg", "S", "Cd", "S", "Cd", "S", "Cd", "S", "Cd", "S", "Cd", "S", "Mg", "S", "Mg", "S", "Mg", "S", "Mg", "S", "Cd", "S", "Mg", "S", "Mg", "S"], "positions_A": [[0.0, 0.0, 1.032], [0.0, 1.412, 3.097], [1.998, 2.825, 3.097], [1.998, 4.238, 1.032], [0.0, 0.0, 5.162], [0.0, 1.412, 7.227], [1.998, 2.825, 7.227], [1.998, 4.238, 5.162], [0.0, 5.65, 1.032], [0.0, 7.062, 3.097], [1.998, 8.475, 3.097], [1.998, 9.888, 1.032], [0.0, 5.65, 5.162], [0.0, 7.062, 7.227], [1.998, 8.475, 7.227], [1.998, 9.888, 5.162], [3.995, 0.0, 1.032], [3.995, 1.412, 3.097], [5.993, 2.825, 3.097], [5.993, 4.238, 1.032], [3.995, 0.0, 5.162], [3.995, 1.412, 7.227], [5.993, 2.825, 7.227], [5.993, 4.238, 5.162], [3.995, 5.65, 1.032], [3.995, 7.062, 3.097], [5.993, 8.475, 3.097], [5.993, 9.888, 1.032], [3.995, 5.65, 5.162], [3.995, 7.062, 7.227], [5.993, 8.475, 7.227], [5.993, 9.888, 5.162]]}, "structure_after_relaxing": {"cell_A": [[7.99, 0.0, 0.0], [0.0, 11.3, 0.0], [0.0, 0.0, 8.33]], "symbols": ["Cd", "S", "Cd", "S", "Cd", "S", "Mg", "S", "Cd", "S", "Cd", "S", "Cd", "S", "Cd", "S", "Cd", "S", "Mg", "S", "Mg", "S", "Mg", "S", "Mg", "S", "Cd", "S", "Mg", "S", "Mg", "S"], "positions_A": [[-0.015, 0.068, 1.023], [-0.045, 1.462, 3.126], [2.041, 2.884, 3.137], [2.056, 4.207, 0.977], [-0.032, 0.052, 5.224], [-0.003, 1.522, 7.287], [2.025, 2.851, 7.286], [2.066, 4.227, 5.282], [-0.033, 5.627, 1.011], [-0.007, 7.011, 3.121], [2.032, 8.481, 3.132], [2.01, 9.877, 1.037], [-0.024, 5.627, 5.225], [-0.063, 7.087, 7.28], [2.04, 8.471, 7.272], [2.048, 9.924, 5.203], [4.019, 0.09, 1.016], [4.075, 1.386, 3.178], [5.987, 2.876, 3.125], [5.912, 4.139, 1.036], [3.999, 0.051, 5.207], [3.995, 1.439, 7.212], [5.964, 2.857, 7.285], [5.926, 4.148, 5.209], [4.002, 5.646, 1.039], [3.999, 6.897, 3.134], [5.955, 8.504, 3.141], [5.988, 9.816, 0.984], [4.022, 5.656, 5.235], [4.069, 6.962, 7.301], [5.959, 8.488, 7.284], [5.916, 9.864, 5.274]]}}, "second_layer": {"material": "Al0.1875Ga0.8125As0.75P0.25", "cell": "one special quasirandom structure of 32 atoms", "unstrained_a_by_Vegards_law_A": 5.6, "mean_strain_in_plane_percent": 0.89, "strain_along_growth_axis_percent": -0.46, "mean_tensile_stress_in_plane_GPa": 1.5, "mean_bond_lengths_A": {"Al–As": 2.452, "Al–P": 2.386, "Ga–As": 2.452, "Ga–P": 2.389}, "band_gap_eV": {"HSE06": 1.76, "HSE06 with spin–orbit coupling": 1.697}, "HSE06_valleys_above_conduction_edge_eV": {"Γ": [0.0], "L": [0.14, 0.14, 0.25, 0.27], "Δ": [0.26, 0.26, 0.27], "X": [0.26, 0.26, 0.26]}, "splitting_of_top_two_valence_bands_from_its_parents_under_this_strain_eV": 0.072, "small_cells_own_highest_level_above_the_valence_edge_eV": 0.006, "structure_before_relaxing": {"cell_A": [[7.99, 0.0, 0.0], [0.0, 11.3, 0.0], [0.0, 0.0, 7.877]], "symbols": ["Ga", "As", "Al", "As", "Ga", "P", "Al", "P", "Ga", "As", "Al", "As", "Ga", "P", "Ga", "As", "Ga", "As", "Ga", "As", "Ga", "As", "Ga", "As", "Ga", "As", "Ga", "As", "Ga", "P", "Ga", "As"], "positions_A": [[0.0, 0.0, 0.985], [0.0, 1.412, 2.954], [1.998, 2.825, 2.954], [1.998, 4.238, 0.985], [0.0, 0.0, 4.923], [0.0, 1.412, 6.893], [1.998, 2.825, 6.893], [1.998, 4.238, 4.923], [0.0, 5.65, 0.985], [0.0, 7.062, 2.954], [1.998, 8.475, 2.954], [1.998, 9.888, 0.985], [0.0, 5.65, 4.923], [0.0, 7.062, 6.893], [1.998, 8.475, 6.893], [1.998, 9.888, 4.923], [3.995, 0.0, 0.985], [3.995, 1.412, 2.954], [5.993, 2.825, 2.954], [5.993, 4.238, 0.985], [3.995, 0.0, 4.923], [3.995, 1.412, 6.893], [5.993, 2.825, 6.893], [5.993, 4.238, 4.923], [3.995, 5.65, 0.985], [3.995, 7.062, 2.954], [5.993, 8.475, 2.954], [5.993, 9.888, 0.985], [3.995, 5.65, 4.923], [3.995, 7.062, 6.893], [5.993, 8.475, 6.893], [5.993, 9.888, 4.923]]}, "structure_after_relaxing": {"cell_A": [[7.99, 0.0, 0.0], [0.0, 11.3, 0.0], [0.0, 0.0, 7.883]], "symbols": ["Ga", "As", "Al", "As", "Ga", "P", "Al", "P", "Ga", "As", "Al", "As", "Ga", "P", "Ga", "As", "Ga", "As", "Ga", "As", "Ga", "As", "Ga", "As", "Ga", "As", "Ga", "As", "Ga", "P", "Ga", "As"], "positions_A": [[0.004, 0.029, 0.934], [0.011, 1.429, 2.962], [1.995, 2.886, 3.004], [1.991, 4.25, 0.965], [-0.003, 0.021, 4.977], [0.008, 1.428, 6.89], [1.951, 2.827, 6.854], [1.989, 4.258, 4.952], [0.002, 5.68, 0.94], [0.007, 7.055, 2.964], [1.992, 8.479, 2.956], [1.99, 9.881, 0.963], [0.039, 5.647, 4.974], [0.007, 7.055, 6.891], [1.998, 8.4, 6.897], [1.989, 9.881, 4.948], [3.992, -0.007, 0.975], [3.984, 1.429, 2.964], [5.994, 2.838, 2.958], [6.0, 4.252, 0.962], [3.999, -0.017, 4.938], [3.987, 1.435, 6.891], [6.038, 2.783, 6.895], [6.0, 4.253, 4.95], [3.994, 5.671, 0.932], [3.989, 7.054, 2.964], [5.999, 8.469, 2.962], [6.001, 9.877, 0.961], [3.956, 5.637, 4.981], [3.988, 7.055, 6.891], [5.993, 8.387, 6.89], [6.001, 9.878, 4.95]]}}, "superlattice_before_relaxing": {"cell_A": [[7.99, 0.0, 0.0], [0.0, 11.3, 0.0], [0.0, 0.0, 32.427]], "symbols": ["Cd", "S", "Cd", "S", "Cd", "S", "Mg", "S", "Cd", "S", "Cd", "S", "Cd", "S", "Cd", "S", "Cd", "S", "Mg", "S", "Mg", "S", "Mg", "S", "Mg", "S", "Cd", "S", "Mg", "S", "Mg", "S", "Cd", "S", "Cd", "S", "Cd", "S", "Mg", "S", "Cd", "S", "Cd", "S", "Cd", "S", "Cd", "S", "Cd", "S", "Mg", "S", "Mg", "S", "Mg", "S", "Mg", "S", "Cd", "S", "Mg", "S", "Mg", "S", "Ga", "As", "Al", "As", "Ga", "P", "Al", "P", "Ga", "As", "Al", "As", "Ga", "P", "Ga", "As", "Ga", "As", "Ga", "As", "Ga", "As", "Ga", "As", "Ga", "As", "Ga", "As", "Ga", "P", "Ga", "As", "Ga", "As", "Al", "As", "Ga", "P", "Al", "P", "Ga", "As", "Al", "As", "Ga", "P", "Ga", "As", "Ga", "As", "Ga", "As", "Ga", "As", "Ga", "As", "Ga", "As", "Ga", "As", "Ga", "P", "Ga", "As"], "positions_A": [[7.975, 0.068, 1.023], [7.946, 1.462, 3.126], [2.041, 2.884, 3.137], [2.056, 4.207, 0.977], [7.958, 0.052, 5.224], [7.988, 1.522, 7.287], [2.025, 2.851, 7.286], [2.066, 4.227, 5.282], [7.957, 5.627, 1.011], [7.983, 7.011, 3.121], [2.032, 8.481, 3.132], [2.01, 9.877, 1.037], [7.967, 5.627, 5.225], [7.927, 7.087, 7.28], [2.04, 8.471, 7.272], [2.048, 9.924, 5.203], [4.019, 0.09, 1.016], [4.075, 1.386, 3.178], [5.987, 2.876, 3.125], [5.912, 4.139, 1.036], [3.999, 0.051, 5.207], [3.995, 1.439, 7.212], [5.964, 2.857, 7.285], [5.926, 4.148, 5.209], [4.002, 5.646, 1.039], [3.999, 6.897, 3.134], [5.955, 8.504, 3.141], [5.988, 9.816, 0.984], [4.022, 5.656, 5.235], [4.069, 6.962, 7.301], [5.959, 8.488, 7.284], [5.916, 9.864, 5.274], [7.975, 0.068, 9.353], [7.946, 1.462, 11.456], [2.041, 2.884, 11.467], [2.056, 4.207, 9.307], [7.958, 0.052, 13.554], [7.988, 1.522, 15.617], [2.025, 2.851, 15.616], [2.066, 4.227, 13.612], [7.957, 5.627, 9.341], [7.983, 7.011, 11.452], [2.032, 8.481, 11.463], [2.01, 9.877, 9.367], [7.967, 5.627, 13.555], [7.927, 7.087, 15.611], [2.04, 8.471, 15.602], [2.048, 9.924, 13.533], [4.019, 0.09, 9.346], [4.075, 1.386, 11.508], [5.987, 2.876, 11.455], [5.912, 4.139, 9.366], [3.999, 0.051, 13.538], [3.995, 1.439, 15.543], [5.964, 2.857, 15.616], [5.926, 4.148, 13.539], [4.002, 5.646, 9.369], [3.999, 6.897, 11.464], [5.955, 8.504, 11.471], [5.988, 9.816, 9.314], [4.022, 5.656, 13.565], [4.069, 6.962, 15.631], [5.959, 8.488, 15.615], [5.916, 9.864, 13.604], [0.004, 0.029, 17.594], [0.011, 1.429, 19.623], [1.995, 2.886, 19.664], [1.991, 4.25, 17.625], [7.987, 0.021, 21.637], [0.008, 1.428, 23.551], [1.951, 2.827, 23.515], [1.989, 4.258, 21.612], [0.002, 5.68, 17.6], [0.007, 7.055, 19.624], [1.992, 8.479, 19.616], [1.99, 9.881, 17.624], [0.039, 5.647, 21.634], [0.007, 7.055, 23.552], [1.998, 8.4, 23.558], [1.989, 9.881, 21.608], [3.992, 11.293, 17.635], [3.984, 1.429, 19.624], [5.994, 2.838, 19.618], [6.0, 4.252, 17.622], [3.999, 11.283, 21.599], [3.987, 1.435, 23.552], [6.038, 2.783, 23.556], [6.0, 4.253, 21.61], [3.994, 5.671, 17.593], [3.989, 7.054, 19.624], [5.999, 8.469, 19.622], [6.001, 9.877, 17.621], [3.956, 5.637, 21.641], [3.988, 7.055, 23.551], [5.993, 8.387, 23.55], [6.001, 9.878, 21.61], [0.004, 0.029, 25.478], [0.011, 1.429, 27.506], [1.995, 2.886, 27.548], [1.991, 4.25, 25.509], [7.987, 0.021, 29.521], [0.008, 1.428, 31.434], [1.951, 2.827, 31.398], [1.989, 4.258, 29.496], [0.002, 5.68, 25.484], [0.007, 7.055, 27.507], [1.992, 8.479, 27.5], [1.99, 9.881, 25.507], [0.039, 5.647, 29.518], [0.007, 7.055, 31.435], [1.998, 8.4, 31.441], [1.989, 9.881, 29.492], [3.992, 11.293, 25.518], [3.984, 1.429, 27.507], [5.994, 2.838, 27.502], [6.0, 4.252, 25.506], [3.999, 11.283, 29.482], [3.987, 1.435, 31.435], [6.038, 2.783, 31.439], [6.0, 4.253, 29.494], [3.994, 5.671, 25.476], [3.989, 7.054, 27.507], [5.999, 8.469, 27.506], [6.001, 9.877, 25.504], [3.956, 5.637, 29.525], [3.988, 7.055, 31.435], [5.993, 8.387, 31.434], [6.001, 9.878, 29.494]]}, "superlattice_after_relaxing": {"cell_A": [[7.99, 0.0, 0.0], [0.0, 11.3, 0.0], [0.0, 0.0, 32.427]], "symbols": ["Cd", "S", "Cd", "S", "Cd", "S", "Mg", "S", "Cd", "S", "Cd", "S", "Cd", "S", "Cd", "S", "Cd", "S", "Mg", "S", "Mg", "S", "Mg", "S", "Mg", "S", "Cd", "S", "Mg", "S", "Mg", "S", "Cd", "S", "Cd", "S", "Cd", "S", "Mg", "S", "Cd", "S", "Cd", "S", "Cd", "S", "Cd", "S", "Cd", "S", "Mg", "S", "Mg", "S", "Mg", "S", "Mg", "S", "Cd", "S", "Mg", "S", "Mg", "S", "Ga", "As", "Al", "As", "Ga", "P", "Al", "P", "Ga", "As", "Al", "As", "Ga", "P", "Ga", "As", "Ga", "As", "Ga", "As", "Ga", "As", "Ga", "As", "Ga", "As", "Ga", "As", "Ga", "P", "Ga", "As", "Ga", "As", "Al", "As", "Ga", "P", "Al", "P", "Ga", "As", "Al", "As", "Ga", "P", "Ga", "As", "Ga", "As", "Ga", "As", "Ga", "As", "Ga", "As", "Ga", "As", "Ga", "As", "Ga", "P", "Ga", "As"], "positions_A": [[7.989, 0.009, 0.886], [7.934, 1.279, 3.098], [2.03, 2.689, 3.099], [2.03, 4.121, 0.947], [7.963, -0.105, 5.216], [7.983, 1.36, 7.286], [2.02, 2.683, 7.266], [2.064, 4.041, 5.248], [7.953, 5.665, 0.908], [7.987, 6.843, 3.15], [2.03, 8.312, 3.105], [1.987, 9.695, 0.977], [7.966, 5.447, 5.243], [7.933, 6.916, 7.295], [2.043, 8.313, 7.244], [2.059, 9.767, 5.172], [4.005, -0.039, 0.979], [4.075, 1.211, 3.195], [5.982, 2.699, 3.105], [5.956, 4.059, 1.037], [4.012, -0.111, 5.229], [3.994, 1.277, 7.229], [5.962, 2.696, 7.266], [5.922, 3.972, 5.186], [4.019, 5.567, 1.005], [3.999, 6.727, 3.146], [5.961, 8.332, 3.128], [6.011, 9.675, 0.966], [4.016, 5.471, 5.233], [4.071, 6.794, 7.287], [5.965, 8.312, 7.264], [5.922, 9.698, 5.262], [7.968, -0.089, 9.365], [7.931, 1.304, 11.479], [2.035, 2.719, 11.441], [2.064, 4.044, 9.286], [7.968, -0.115, 13.582], [7.983, 1.341, 15.693], [2.017, 2.709, 15.624], [2.06, 4.043, 13.603], [7.963, 5.464, 9.369], [7.984, 6.83, 11.499], [2.031, 8.308, 11.437], [2.004, 9.713, 9.349], [7.97, 5.464, 13.626], [7.949, 6.953, 15.69], [2.028, 8.452, 15.665], [2.056, 9.769, 13.492], [4.017, -0.073, 9.369], [4.071, 1.219, 11.544], [5.97, 2.713, 11.432], [5.915, 3.974, 9.349], [4.007, -0.121, 13.575], [3.998, 1.27, 15.622], [5.969, 2.72, 15.568], [5.92, 3.992, 13.503], [4.012, 5.483, 9.354], [3.994, 6.714, 11.466], [5.952, 8.324, 11.439], [5.986, 9.646, 9.292], [4.004, 5.48, 13.574], [4.045, 6.878, 15.61], [5.973, 8.371, 15.593], [5.923, 9.7, 13.565], [-0.023, 0.107, 17.721], [0.01, 1.614, 19.651], [1.996, 3.067, 19.681], [1.999, 4.345, 17.62], [7.987, 0.179, 21.648], [0.01, 1.596, 23.553], [1.952, 2.996, 23.531], [1.987, 4.427, 21.634], [-0.009, 5.706, 17.698], [0.005, 7.224, 19.612], [1.995, 8.643, 19.627], [2.0, 10.068, 17.671], [0.039, 5.819, 21.631], [0.006, 7.223, 23.549], [1.997, 8.565, 23.578], [1.988, 10.037, 21.626], [4.019, 11.41, 17.699], [3.986, 1.617, 19.623], [5.994, 3.02, 19.63], [5.992, 4.324, 17.586], [3.997, 11.441, 21.587], [3.986, 1.602, 23.538], [6.039, 2.95, 23.568], [6.0, 4.426, 21.626], [4.005, 5.707, 17.689], [3.991, 7.224, 19.616], [5.996, 8.644, 19.62], [5.992, 10.002, 17.6], [3.953, 5.804, 21.642], [3.987, 7.221, 23.554], [5.992, 8.551, 23.566], [6.001, 10.036, 21.622], [0.003, 0.195, 25.472], [0.013, 1.594, 27.493], [1.997, 3.047, 27.565], [1.991, 4.416, 25.527], [7.99, 0.198, 29.507], [0.018, 1.619, 31.386], [1.963, 2.968, 31.393], [1.995, 4.427, 29.512], [-0.0, 5.844, 25.472], [0.009, 7.226, 27.485], [1.993, 8.65, 27.524], [1.989, 10.05, 25.527], [0.046, 5.81, 29.478], [0.009, 7.208, 31.369], [2.021, 8.475, 31.407], [1.991, 10.051, 29.531], [3.992, 11.459, 25.502], [3.983, 1.592, 27.491], [5.993, 2.998, 27.529], [5.999, 4.415, 25.527], [3.996, 11.456, 29.467], [3.974, 1.589, 31.413], [6.024, 2.887, 31.41], [5.996, 4.433, 29.522], [3.995, 5.835, 25.476], [3.988, 7.225, 27.502], [6.0, 8.637, 27.529], [6.0, 10.044, 25.521], [3.95, 5.816, 29.519], [3.991, 7.151, 31.46], [5.974, 8.457, 31.384], [5.999, 10.055, 29.527]]}, "run_times": ["r²SCAN+rVV10 relaxation of a strained layer in VASP, 2 runs (32 atoms): 1,025 to 2,294 s each on 16 vCPUs (AMD EPYC, Intel Xeon).", "r²SCAN and HSE06 levels of a strained layer in VASP, 2 runs (32 atoms): 1,134 to 1,621 s each on 16 vCPUs (AMD EPYC).", "r²SCAN levels of a strained layer, without and with spin–orbit coupling, in VASP, 2 runs (32 atoms): 506 to 671 s each on 16 vCPUs (AMD EPYC, Intel Xeon).", "r²SCAN relaxation of the superlattice in VASP (128 atoms): 2,455 s on 60 vCPUs (AMD EPYC)."]}